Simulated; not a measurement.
{"formula": "La2Ir3PtGe4", "space_group": "P-4m2", "property": "Bader charges", "method": {"name": "r²SCAN, with Bader's analysis of the density", "program": "our DFT code", "known_error": "In our tests on over 100 crystals, our DFT code's and VASP's mean charges of an element differed by 0.01 e in the median, and by about 0.3 e at most, in perchlorates, where our DFT code's match a calculation with all the electrons."}, "notes": ["Sites are numbered by element in the order of the structure's list, and are given only where an element's atoms differ by 0.05 e or more.", "A Bader charge is not an oxidation state: in a salt it's usually smaller, and in an alloy it also counts how the atoms share the space.", "Our own script averages the atoms' charges, and gives any maximum of the density on a bond between two like atoms of a non-metal or metalloid to those atoms.", "Electrons between the atoms, as in an electride, count as an atom's unless the density has a maximum there.", "The values leave out spin–orbit coupling."], "values": {"mean_charges_e": {"La": 1.63, "Ir": -1.15, "Pt": -0.84, "Ge": 0.26}, "charges_of_unlike_sites_e": {"Ir1": -0.8, "Ir2": -1.33}, "mean_basin_volumes_Å3": {"La": 20.3, "Ir": 22.4, "Pt": 21.6, "Ge": 14.9}}, "structure": {"cell": {"a": 4.29, "c": 10.252}, "sites": [["La", "2g", 0, 0.5, 0.2597], ["Ir", "1a", 0, 0, 0], ["Ir", "2g", 0, 0.5, 0.6258], ["Pt", "1b", 0.5, 0.5, 0], ["Ge", "1c", 0.5, 0.5, 0.5], ["Ge", "1d", 0, 0, 0.5], ["Ge", "2g", 0, 0.5, 0.8648]], "relaxed_in": "r²SCAN", "starting_structure": "a calculated one from the Alexandria database"}, "ground_state": {"method": "r²SCAN", "program": "our DFT code", "energy_above_hull_meV_per_atom": 42, "magnetic_order": "none"}, "run_times": {"this_property": ["Our DFT code, r²SCAN single point with Bader charges (10 atoms, 486 k-points): 52 s on 4 vCPUs (AMD EPYC)."]}}